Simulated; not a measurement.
{"formula": "YCu3S3", "space_group": "R-3", "property": "large polarons", "method": {"name": "r²SCAN, by Fröhlich's model and Feynman's solution of it, from the band masses, the Born charges and the vibrations at Γ", "program": "dft", "known_error": "In our tests on six simple semiconductors and halides, the electrons' coupling lay within 20% of the value that follows from measurements in five (listed by Devreese, arXiv:cond-mat/0004497) and was half of it in CuCl (whose measured phonon we took from memory), and holes, edges of d or f bands and compounds of Pb, Bi or Po weren't tested."}, "notes": ["Masses are in electron masses, at the polar phonons' energy from each band edge, and α is the Fröhlich coupling. The model leaves out short-range forces, which can trap a carrier whatever its α.", "Here k is in the reciprocal vectors of the cell that is given.", "The remaining notes are on the crystal's structure and ground state.", "r²SCAN puts Cu's and Ag's filled d levels too high, so such a compound's gap is typically 0.6 to 1.1 eV too narrow, and can close."], "values": {"electron_frohlich_coupling": 0.9, "electron_polaron_binding_meV": 31, "electron_polaron_mass_m_e": 0.92, "hole_frohlich_coupling": 0.769, "hole_polaron_binding_meV": 26, "hole_polaron_mass_m_e": 0.74, "mean_longitudinal_polar_phonon_meV": 34}, "structure": {"cell": {"a": 6.658, "c": 19.115}, "sites": [["Y", "6c", 0, 0, 0.1665], ["Cu", "18f", 0.0001, 0.3389, 0.6237], ["S", "18f", -0.0002, 0.334, 0.0824]], "relaxed_in": "r²SCAN", "starting_structure": "a calculated one from the Materials Project"}, "ground_state": {"method": "r²SCAN", "program": "dft", "energy_above_hull_meV_per_atom": 0, "magnetic_order": "none"}, "notes_on_the_results": {"notes": ["ε∞ is 8.79 and ε₀ is 15.1, and 1/ε∞ − 1/ε₀, as a mean over directions, is 0.0476. The longitudinal polar modes that screen most lie between 31 and 39 meV.", "Electrons, at the zone-boundary point k = (0.5, 0, 0.5): the conductivity mass is 0.76, and α uses ⟨√m⟩² = 0.87. Summed over the polar modes, α is 0.90, and with a mean phonon of 34 meV the length √(ħ/2mω) is 11.4 Å. The polaron is bound by 30.6 meV, and its mass is 0.92. With the band's anisotropy, the coupling is taken to add to the polaron's mass as α = 1.05 would in a round band. By direction and band, the masses run from about 0.48 to 2.8 or more, so one mass stands for them only roughly.", "Holes, at Γ: the conductivity mass is 0.64, and α uses ⟨√m⟩² = 0.64, over 2 bands. Summed over the polar modes, α is 0.77, and with a mean phonon of 34 meV the length √(ħ/2mω) is 13.3 Å. The polaron is bound by 26.2 meV, and its mass is 0.74. By direction and band, the masses run from about 0.23 to 1.5 or more, so one mass stands for them only roughly.", "The remaining notes are on the crystal's structure and ground state.", "An estimate puts this formula's other structure higher. It rests on a stored DFT result in the DFT code's r²SCAN+rVV10, shifted by a fit to the scale of the DFT code's r²SCAN. Only the shift depends on a structure that a learned potential relaxed."]}, "run_times": {"this_property": ["r²SCAN DFPT Γ-point phonons, permittivity and Born charges with their ground state (14 atoms, 4×4×4 k-mesh, further k-points of its own for the field's response): 5.4 min on 4 vCPUs (Intel Xeon 6975P-C).", "r²SCAN single point with band energies, 2 runs (14 atoms, 50 k-points): 10 s (bands at 77 k-points) and 15 s (bands at 189 k-points) on 16 vCPUs (AMD EPYC).", "Together these used 28 vCPU-minutes."]}}